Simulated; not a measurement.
{"material": "amorphous Ta₀.₉Be₀.₁O₂.₃₅ on monolayer MoS₂", "family": "amorphous insulators on monolayer channels", "design": {"channel": "MoS2", "host": "Ta", "guest": "Be", "share": 0.1, "nitrogen": 0}, "what": "one periodic stack of amorphous Ta₀.₉Be₀.₁O₂.₃₅ and monolayer MoS₂, with two interfaces", "formula": "Be3Mo12Ta30H8O82S24", "method": "A stack is periodic, with one perfect trigonal prismatic sheet of 12 formula units between the two faces of a film of the insulator. The film was melted and quenched alone by the learned potential PET-MAD, with every mass set to 25 u, and four hydrogens on each face, which extra anions balance (two H₂O in an oxide). Restraints kept it within 21 Å, the anions apart, and each hydrogen on an anion near its face. That potential, with D3's dispersion, laid the sheet on the film and set the stack's height. Then r²SCAN+rVV10 relaxed its atoms for up to about eight steps at Γ, and r²SCAN at one other k-point lined up the sheet and the film's middle by the potentials at their atoms. The insulator's edges are medians over 6 cells of the glass alone, which PET-MAD quenched and r²SCAN relaxed. They are from PBE0 with 1/ε∞ of exact exchange, in one snapshot of PET-MAD's zero-point and 300 K vibrations. The sheet is cut from the 2H crystal, as r²SCAN+rVV10 relaxes that. Its edges are the free sheet's in HSE06, each moved as spin–orbit coupling moves r²SCAN's. The code is our DFT code, but for the crystal, the spin–orbit shifts and the glass's ε∞, which are VASP's.", "check_against_measurements": {"summary": "This method failed its check, against 20 barriers for holes by photoemission on MoS₂ and WS₂ of one or more layers. A change of insulator was 1.31 eV off (root mean square), where 0.5 was allowed and predicting no change gives 1.28. The values were 1.0 eV off, and the worst, one each of TiO₂ and ZnO, 2.5 eV. Three changes of channel on silica were 0.95 eV off, against 0.57. Six conduction edges by internal photoemission were from 0.4 eV too low to 1.4 eV too high. These figures are from before hydrogen was tethered to the anions in the melt. The channel's gap, which the barrier for electrons subtracts, is unchecked, as are the density, the permittivity and the bonds.", "properties": {}}, "caveats": ["The barriers rest on the dipoles of the film's faces, which the potential and the assumed amount of hydrogen set, and the standard errors leave that out. The potential feels no long-range field, and nothing keeps a film unpolarised. So a stack's barriers are for the film's middle, between faces whose own can differ by 2 eV. An insulator that is grown on a sheet may meet it quite differently, and its screening of the sheet's gap isn't included.", "A stack has a gap if r²SCAN gives it over 0.3 eV at its one k-point. The others are averaged in, and the mean is unsound if they are the majority.", "By our own rule, a cell is partly crystallised if its cations' strongest Bragg peak is over half a perfect crystal's. Glassy ones have 0.15 to 0.4 of it, and some lie between.", "The hybrid's gaps of these glasses can miss those of real films by about 2 eV either way. Silica's is 9.9 eV against a measured 8.9 (Afanas'ev and Stesmans, 2000).", "The quick quench leaves defects in some films, such as molecules of water, or silicon with under four anions."], "this_stack": {"electron_barrier_ev": 1.005, "hole_barrier_ev": 2.372, "r2scan_gap_at_one_k_point_ev": 2.133}, "mean_of_all_stacks": {"electron_barrier_ev": 1.167, "hole_barrier_ev": 2.209, "percent_with_a_gap": 100.0}, "partly_crystallised": false, "strongest_bragg_peak_of_the_cations": 0.211, "closest_pair_across_without_hydrogen": {"atoms": "S–O", "angstrom": 2.84}, "hydrogens_on_no_anion": 0, "oxygens_with_two_or_more_hydrogens": 2, "quench_ps": 13.8, "structure_from_learned_potential": {"lattice_angstrom": [[11.0, 0.0, 0.0], [-5.5, 9.526, 0.0], [0.0, 0.0, 25.824]], "sites_fractional": [["Mo", 0.1588, 0.6657, 0.0558], ["S", 0.825, 0.3318, 0.9958], ["S", 0.8272, 0.3335, 0.1163], ["Mo", 0.3261, 0.9999, 0.0562], ["S", 0.9919, 0.6663, 0.9957], ["S", 0.9923, 0.667, 0.1156], ["Mo", 0.1597, 0.166, 0.0559], ["S", 0.8267, 0.8335, 0.9963], ["S", 0.8268, 0.8333, 0.1166], ["Mo", 0.3261, 0.4987, 0.0558], ["S", 0.9926, 0.1648, 0.9958], ["S", 0.9937, 0.1669, 0.1162], ["Mo", 0.4924, 0.8329, 0.0568], ["S", 0.1594, 0.4991, 0.9953], ["S", 0.1599, 0.4983, 0.1153], ["Mo", 0.4932, 0.3329, 0.0562], ["S", 0.1593, 0.9995, 0.9959], ["S", 0.1592, 0.9999, 0.1162], ["Mo", 0.6597, 0.6664, 0.0563], ["S", 0.3269, 0.3322, 0.9957], ["S", 0.3262, 0.3326, 0.116], ["Mo", 0.8263, 0.9993, 0.0564], ["S", 0.4923, 0.6671, 0.9966], ["S", 0.4922, 0.6657, 0.1166], ["Mo", 0.6598, 0.1662, 0.0565], ["S", 0.3267, 0.8333, 0.9961], ["S", 0.3243, 0.8324, 0.1165], ["Mo", 0.8255, 0.4991, 0.0559], ["S", 0.4944, 0.1669, 0.9965], ["S", 0.4928, 0.1666, 0.1164], ["Mo", 0.9926, 0.8334, 0.056], ["S", 0.6591, 0.4998, 0.9959], ["S", 0.6595, 0.4995, 0.1165], ["Mo", 0.9926, 0.3319, 0.0555], ["S", 0.6589, 0.9992, 0.9967], ["S", 0.6596, 0.0001, 0.1169], ["O", 0.0741, 0.8939, 0.4896], ["O", 0.2024, 0.079, 0.6152], ["Ta", 0.5706, 0.9304, 0.3448], ["O", 0.2252, 0.3611, 0.3677], ["O", 0.0476, 0.2488, 0.5906], ["Ta", 0.3645, 0.7441, 0.7854], ["O", 0.3667, 0.9138, 0.7942], ["Ta", 0.5851, 0.4116, 0.6721], ["O", 0.7601, 0.9165, 0.5198], ["O", 0.8006, 0.7659, 0.8061], ["Ta", 0.5097, 0.9969, 0.5315], ["O", 0.0313, 0.5349, 0.7277], ["Ta", 0.0121, 0.0171, 0.3676], ["O", 0.3887, 0.1207, 0.393], ["O", 0.6653, 0.5028, 0.8357], ["O", 0.7963, 0.9042, 0.6295], ["O", 0.8198, 0.3542, 0.7996], ["O", 0.1965, 0.8297, 0.2824], ["Ta", 0.0481, 0.6493, 0.2643], ["O", 0.1663, 0.1323, 0.42], ["Ta", 0.6822, 0.5065, 0.4378], ["O", 0.1128, 0.5053, 0.4175], ["O", 0.8919, 0.8959, 0.4203], ["O", 0.5114, 0.5438, 0.6687], ["O", 0.7893, 0.0316, 0.8829], ["Ta", 0.2404, 0.0045, 0.4544], ["O", 0.5973, 0.662, 0.5737], ["O", 0.1922, 0.0877, 0.3245], ["Ta", 0.9914, 0.957, 0.627], ["Ta", 0.877, 0.8377, 0.4997], ["O", 0.7205, 0.2662, 0.2596], ["O", 0.3586, 0.9442, 0.4815], ["Ta", 0.2839, 0.9691, 0.3342], ["O", 0.4177, 0.4918, 0.838], ["O", 0.8989, 0.8771, 0.3165], ["Ta", 0.3701, 0.0864, 0.6487], ["O", 0.4039, 0.5964, 0.7516], ["O", 0.3474, 0.0904, 0.8827], ["Ta", 0.6233, 0.8302, 0.59], ["Ta", 0.021, 0.4741, 0.7928], ["Ta", 0.6938, 0.2239, 0.4267], ["O", 0.6404, 0.8393, 0.382], ["O", 0.4983, 0.7752, 0.6485], ["Be", 0.728, 0.7696, 0.4038], ["Ta", 0.1126, 0.7195, 0.678], ["O", 0.5561, 0.2165, 0.6731], ["O", 0.6735, 0.3619, 0.376], ["O", 0.6872, 0.4688, 0.2759], ["O", 0.092, 0.584, 0.2109], ["O", 0.131, 0.9303, 0.8271], ["O", 0.8841, 0.3067, 0.5506], ["Be", 0.6747, 0.5727, 0.5626], ["O", 0.6693, 0.477, 0.6101], ["Ta", 0.5972, 0.276, 0.3106], ["O", 0.3843, 0.8697, 0.3598], ["O", 0.3825, 0.2759, 0.655], ["Ta", 0.765, 0.686, 0.2966], ["O", 0.6408, 0.7096, 0.2621], ["O", 0.5932, 0.9057, 0.2757], ["O", 0.0453, 0.5834, 0.6258], ["O", 0.7068, 0.6298, 0.3677], ["O", 0.7345, 0.4742, 0.7224], ["Ta", 0.61, 0.6577, 0.8396], ["Ta", 0.3196, 0.0644, 0.7947], ["O", 0.4862, 0.386, 0.7521], ["O", 0.9694, 0.158, 0.3706], ["O", 0.2272, 0.4801, 0.629], ["O", 0.6477, 0.3238, 0.4709], ["Ta", 0.9744, 0.7705, 0.8028], ["O", 0.0365, 0.7735, 0.7369], ["O", 0.709, 0.6903, 0.4577], ["O", 0.8854, 0.3226, 0.4265], ["Ta", 0.657, 0.3796, 0.7871], ["O", 0.8321, 0.6947, 0.5439], ["O", 0.0477, 0.1116, 0.6733], ["O", 0.2496, 0.3679, 0.7057], ["Ta", 0.2072, 0.273, 0.64], ["O", 0.9691, 0.1829, 0.479], ["O", 0.3332, 0.1727, 0.4975], ["O", 0.4669, 0.3956, 0.4225], ["Be", 0.969, 0.4955, 0.4273], ["Ta", 0.058, 0.4462, 0.5826], ["O", 0.5331, 0.7809, 0.8202], ["O", 0.6878, 0.05, 0.5713], ["O", 0.635, 0.0681, 0.4697], ["O", 0.4617, 0.8186, 0.5481], ["O", 0.6528, 0.129, 0.3565], ["O", 0.1229, 0.3759, 0.7927], ["O", 0.9846, 0.004, 0.5554], ["O", 0.1469, 0.5397, 0.5286], ["Ta", 0.3779, 0.5965, 0.6779], ["O", 0.1484, 0.892, 0.3905], ["Ta", 0.334, 0.274, 0.373], ["O", 0.4475, 0.0753, 0.5819], ["Ta", 0.3798, 0.3578, 0.5069], ["Ta", 0.887, 0.1312, 0.543], ["O", 0.5791, 0.4778, 0.5108], ["O", 0.2094, 0.6282, 0.8225], ["O", 0.6526, 0.7072, 0.9036], ["Ta", 0.3116, 0.3816, 0.781], ["O", 0.8722, 0.5582, 0.4372], ["O", 0.9731, 0.6151, 0.8286], ["O", 0.0034, 0.8007, 0.6442], ["O", 0.4477, 0.0928, 0.2932], ["O", 0.4509, 0.3261, 0.3151], ["O", 0.3029, 0.0597, 0.7239], ["O", 0.2839, 0.7095, 0.7131], ["O", 0.5163, 0.1946, 0.8051], ["O", 0.2709, 0.8811, 0.6517], ["O", 0.9031, 0.6854, 0.2478], ["O", 0.981, 0.5101, 0.3173], ["O", 0.2432, 0.3837, 0.4713], ["O", 0.2538, 0.2007, 0.8037], ["Ta", 0.0909, 0.3291, 0.4238], ["O", 0.3187, 0.3489, 0.5725], ["H", 0.6117, 0.8268, 0.2637], ["H", 0.7368, 0.4681, 0.2452], ["H", 0.9609, 0.4153, 0.3117], ["H", 0.7027, 0.175, 0.2485], ["H", 0.7511, 0.9368, 0.8956], ["H", 0.4348, 0.1665, 0.8955], ["H", 0.2726, 0.0903, 0.9023], ["H", 0.7371, 0.0203, 0.8517]]}, "structure_after_r2scan": {"lattice_angstrom": [[11.0, 0.0, 0.0], [-5.5, 9.526, 0.0], [0.0, 0.0, 25.824]], "sites_fractional": [["Mo", 0.1754, 0.6833, 0.0585], ["S", 0.842, 0.3502, 0.9981], ["S", 0.843, 0.3509, 0.1191], ["Mo", 0.3421, 0.0167, 0.0588], ["S", 0.0085, 0.6833, 0.9978], ["S", 0.0089, 0.6846, 0.1185], ["Mo", 0.1758, 0.1841, 0.0586], ["S", 0.8417, 0.8507, 0.9982], ["S", 0.8425, 0.8503, 0.1193], ["Mo", 0.3424, 0.5169, 0.0584], ["S", 0.0087, 0.1832, 0.9982], ["S", 0.0094, 0.1842, 0.1191], ["Mo", 0.5084, 0.8504, 0.0595], ["S", 0.1757, 0.5169, 0.9977], ["S", 0.1767, 0.5165, 0.1182], ["Mo", 0.5091, 0.3506, 0.0588], ["S", 0.1757, 0.0174, 0.9981], ["S", 0.1751, 0.0168, 0.119], ["Mo", 0.6754, 0.6841, 0.0588], ["S", 0.3428, 0.3505, 0.9979], ["S", 0.3423, 0.3504, 0.1191], ["Mo", 0.8422, 0.017, 0.0589], ["S", 0.5082, 0.6848, 0.999], ["S", 0.5084, 0.683, 0.1196], ["Mo", 0.6759, 0.1838, 0.0589], ["S", 0.3428, 0.8503, 0.9984], ["S", 0.3407, 0.8496, 0.1196], ["Mo", 0.8421, 0.5171, 0.0586], ["S", 0.5094, 0.1839, 0.9984], ["S", 0.509, 0.1838, 0.1193], ["Mo", 0.0084, 0.8504, 0.0583], ["S", 0.6754, 0.5174, 0.9983], ["S", 0.6758, 0.5172, 0.1194], ["Mo", 0.0092, 0.3504, 0.0584], ["S", 0.6747, 0.0162, 0.9987], ["S", 0.676, 0.0176, 0.1198], ["O", 0.0698, 0.8912, 0.4895], ["O", 0.1986, 0.0755, 0.6145], ["Ta", 0.5622, 0.9228, 0.3436], ["O", 0.222, 0.3548, 0.3667], ["O", 0.0443, 0.2446, 0.5891], ["Ta", 0.3613, 0.7414, 0.7851], ["O", 0.3648, 0.9126, 0.7895], ["Ta", 0.5817, 0.4104, 0.6715], ["O", 0.7548, 0.9111, 0.5196], ["O", 0.794, 0.7632, 0.8054], ["Ta", 0.5033, 0.9931, 0.5319], ["O", 0.0237, 0.5332, 0.7278], ["Ta", 0.01, 0.0083, 0.3668], ["O", 0.3841, 0.1146, 0.3935], ["O", 0.6599, 0.4999, 0.8354], ["O", 0.7934, 0.9037, 0.6287], ["O", 0.8142, 0.3524, 0.7981], ["O", 0.188, 0.8205, 0.2831], ["Ta", 0.038, 0.6391, 0.2645], ["O", 0.1626, 0.1279, 0.4196], ["Ta", 0.6779, 0.5027, 0.436], ["O", 0.1058, 0.4964, 0.4152], ["O", 0.8873, 0.8887, 0.4196], ["O", 0.5082, 0.542, 0.6672], ["O", 0.805, 0.0265, 0.8762], ["Ta", 0.2362, 0.0012, 0.4544], ["O", 0.5948, 0.6594, 0.5728], ["O", 0.1913, 0.085, 0.3239], ["Ta", 0.9884, 0.9544, 0.6258], ["Ta", 0.8715, 0.8325, 0.4986], ["O", 0.716, 0.2627, 0.2567], ["O", 0.3525, 0.9387, 0.4815], ["Ta", 0.2779, 0.9605, 0.3334], ["O", 0.4127, 0.4894, 0.8379], ["O", 0.8979, 0.87, 0.3157], ["Ta", 0.3641, 0.0834, 0.6499], ["O", 0.4063, 0.5978, 0.7509], ["O", 0.3428, 0.0646, 0.8821], ["Ta", 0.619, 0.8266, 0.5897], ["Ta", 0.0141, 0.4718, 0.7927], ["Ta", 0.6853, 0.2159, 0.4252], ["O", 0.6372, 0.8345, 0.3796], ["O", 0.4972, 0.7736, 0.6488], ["Be", 0.7231, 0.7639, 0.4023], ["Ta", 0.1076, 0.7153, 0.6778], ["O", 0.5504, 0.2135, 0.6734], ["O", 0.6674, 0.3544, 0.3736], ["O", 0.6792, 0.4636, 0.2742], ["O", 0.0788, 0.5669, 0.2129], ["O", 0.1252, 0.9272, 0.8259], ["O", 0.8789, 0.3009, 0.5511], ["Be", 0.6697, 0.5678, 0.561], ["O", 0.6642, 0.4733, 0.6089], ["Ta", 0.5926, 0.2696, 0.3083], ["O", 0.3774, 0.8651, 0.3612], ["O", 0.378, 0.2737, 0.655], ["Ta", 0.7596, 0.6809, 0.2946], ["O", 0.6383, 0.7094, 0.2607], ["O", 0.5753, 0.8946, 0.2742], ["O", 0.0443, 0.5803, 0.6249], ["O", 0.7027, 0.624, 0.3663], ["O", 0.7313, 0.4729, 0.7213], ["Ta", 0.6059, 0.6562, 0.8403], ["Ta", 0.3139, 0.0602, 0.795], ["O", 0.4843, 0.3876, 0.7513], ["O", 0.9677, 0.1503, 0.3698], ["O", 0.2233, 0.475, 0.6277], ["O", 0.6425, 0.3202, 0.4685], ["Ta", 0.9679, 0.7684, 0.8017], ["O", 0.0306, 0.7722, 0.7355], ["O", 0.7015, 0.6854, 0.4563], ["O", 0.8774, 0.3139, 0.4251], ["Ta", 0.6497, 0.3778, 0.7862], ["O", 0.8271, 0.6872, 0.5413], ["O", 0.0452, 0.1106, 0.6723], ["O", 0.2479, 0.3702, 0.705], ["Ta", 0.2038, 0.2712, 0.6397], ["O", 0.9645, 0.1765, 0.4782], ["O", 0.3295, 0.1696, 0.497], ["O", 0.4629, 0.3907, 0.4213], ["Be", 0.961, 0.486, 0.4244], ["Ta", 0.0551, 0.4424, 0.5813], ["O", 0.5264, 0.7785, 0.8222], ["O", 0.6831, 0.0457, 0.5708], ["O", 0.6291, 0.0637, 0.4697], ["O", 0.4562, 0.8151, 0.5491], ["O", 0.6488, 0.1218, 0.3549], ["O", 0.1224, 0.3778, 0.7923], ["O", 0.9799, 0.9985, 0.5543], ["O", 0.1409, 0.5323, 0.5263], ["Ta", 0.3739, 0.5936, 0.6775], ["O", 0.1395, 0.8904, 0.3896], ["Ta", 0.3299, 0.2673, 0.3718], ["O", 0.4417, 0.0705, 0.5825], ["Ta", 0.3765, 0.355, 0.5059], ["Ta", 0.8825, 0.1265, 0.5423], ["O", 0.5764, 0.474, 0.5096], ["O", 0.2042, 0.629, 0.8215], ["O", 0.648, 0.6992, 0.9045], ["Ta", 0.3064, 0.3813, 0.7814], ["O", 0.8672, 0.5522, 0.4352], ["O", 0.9665, 0.6127, 0.827], ["O", 0.9994, 0.7972, 0.6423], ["O", 0.4426, 0.085, 0.293], ["O", 0.4464, 0.3192, 0.3139], ["O", 0.2955, 0.0585, 0.7238], ["O", 0.2764, 0.7003, 0.7121], ["O", 0.5093, 0.1932, 0.805], ["O", 0.2673, 0.8773, 0.653], ["O", 0.8957, 0.6783, 0.2461], ["O", 0.9697, 0.5066, 0.3201], ["O", 0.2386, 0.3778, 0.4702], ["O", 0.2533, 0.2009, 0.803], ["Ta", 0.0859, 0.3213, 0.4225], ["O", 0.3152, 0.3446, 0.5716], ["H", 0.5998, 0.8199, 0.2624], ["H", 0.7225, 0.4625, 0.2418], ["H", 0.9567, 0.414, 0.314], ["H", 0.698, 0.1757, 0.2408], ["H", 0.7882, 0.9444, 0.8955], ["H", 0.4291, 0.1291, 0.8996], ["H", 0.2651, 0.0446, 0.905], ["H", 0.7202, 0.9939, 0.8561]]}, "definitions": "The barrier for holes is the channel's valence edge less the insulator's, and that for electrons is the insulator's conduction edge less the channel's. By our own rule, the glass's valence edge passes over one filled level for every 20 anions, which in oxides usually puts it 0.2 to 0.7 eV under the highest, and with nitrogen can put it further. Its conduction edge passes over up to as many empty levels that are spread over fewer than ten atoms.", "run_times": ["r²SCAN and HSE06 on the channel in our DFT code, 2 runs (3 to 12 atoms): 8 to 30 s each on 16 vCPUs (AMD EPYC, Intel Xeon).", "melt, quench and vibrations of the glass with PET-MAD, 6 runs (97 atoms): 1,395 to 1,918 s each on 4 vCPUs (AMD EPYC).", "r²SCAN relaxation of the glass in our DFT code, 6 runs (97 atoms): 263 to 558 s each on 16 vCPUs (AMD EPYC, Intel Xeon).", "levels of the glass in our DFT code, once with HSE06 and twice with dielectric-dependent PBE0, 6 runs (97 atoms): 185 to 330 s each on 16 vCPUs (AMD EPYC).", "melt and quench of the film with PET-MAD, 16 runs (123 atoms): 1,360 to 2,225 s each on 4 vCPUs (AMD EPYC).", "relaxation of the sheet on the film with PET-MAD and D3, 16 runs (159 atoms): 484 to 1,127 s each on 4 vCPUs (AMD EPYC).", "r²SCAN+rVV10 relaxation of the stack in our DFT code, 16 runs (159 atoms): 62 to 156 s each on 16 vCPUs (AMD EPYC, Intel Xeon)."]}